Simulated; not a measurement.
{"material": "amorphous In₅₃Ga₂₈Sn₁₂Hf₇ oxide", "family": "amorphous oxide semiconductors", "design": {"base": "In", "second": "Sn", "second_percent": 12, "third": "Ga", "third_percent": 28, "fourth": "Hf", "fourth_percent": 7}, "nominal_atomic_percent": {"Ga": 10.79, "Hf": 2.7, "In": 20.42, "O": 61.46, "Sn": 4.62}, "method": "One cell of this glass, which learned potentials quenched from the melt and DFT then relaxed. One cell's values scatter about the glass's. Springs kept the hot anions from pairing. So fast a quench leaves more disorder than a real glass has, and the composition may really crystallise or unmix. VASP then calculated the cells in r²SCAN+rVV10 at one k-point, without spin. A cell counts as relaxed if no force is over 0.15 eV/Å. A learned potential proposes how the ions follow a strain or a field, and directions in which it slides are pinned. That can leave one cell's modulus a fifth too high. The moduli are Voigt's averages, an upper bound. Neighbours are counted within 1.32 times the cation's usual distance to its three nearest anions, and their means are over the cations. The mean bond length averages each kind of bond's median. The formation energy is from the elements' crystals and molecules, whose runs had their own cutoff and k-meshes, with no correction. The electrons' responses are plain r²SCAN's. The spectrum is of independent electrons on a finer mesh, with the empty bands raised by HSE06's shift. Tauc's line is fitted where α is 30,000 to 200,000 per cm, and no gap is given where it ends well below the cells' lowest transitions. The index is at 633 nm, from ε∞ in a finite field, with that spectrum's dispersion.", "check_against_measurements": {"summary": "Against measurements on dense films and bulk glasses of oxides and oxynitrides, this method's mean error, and its root-mean-square error in a change, were: density 1% low and 5% (45 cases); Young's modulus 18% low and 21% (29 cases); index 1% high and 3% (34 cases); dielectric constant κ 3% low and 37% (76 cases); Tauc gap 13% low and 23% (31 cases, and 1 with no value). Over amorphous materials of all sorts, they were 1% high and 2% for 50 bond lengths, and 1% high and 13% for 53 coordination numbers. No formation energy or thermal conductivity was compared.", "properties": {"density": {"bar": "met", "least_change_taken_as_resolved": "12%"}, "Young's modulus": {"bar": "missed, with an error in a change of 21% (23% among films), against a bar of 11% and 64% for predicting no change", "least_change_taken_as_resolved": "26%"}, "refractive index": {"bar": "missed, with an error in a change of 4.1% among films, against a bar of 3.5% and 19% for predicting no change", "least_change_taken_as_resolved": "7%"}, "dielectric constant κ": {"bar": "missed, with an error in a change of 37% (45% among films), against a bar of 15% and 90% for predicting no change", "least_change_taken_as_resolved": "57%"}, "mean bond length": {"bar": "missed, with an error in a change of 2.7% among films, against a bar of 2% and 22% for predicting no change", "least_change_taken_as_resolved": "4%"}, "mean coordination number": {"bar": "missed, with an error in a change of 13% (15% among films), against a bar of 10% and 69% for predicting no change", "least_change_taken_as_resolved": "17%"}}}, "atoms_in_the_cell": {"Ga": 11, "Hf": 3, "In": 21, "O": 62, "Sn": 4}, "density_g_per_cm3": 6.727, "youngs_modulus_gpa": 125.992, "mean_coordination": 5.359, "mean_bond_length_angstrom": 2.08, "formation_energy_ev_per_atom": -2.03, "bulk_modulus_gpa": 115.868, "shear_modulus_gpa": 47.769, "failures": [], "structure_from_the_learned_potential": {"cubic_cell_side_angstrom": 10.872, "positions_angstrom": {"Ga": [[3.78, 4.413, 0.797], [0.066, 9.129, 9.996], [6.813, 5.798, 3.696], [1.817, 8.107, 7.384], [7.508, 8.91, 4.006], [1.201, 5.829, 1.912], [4.086, 5.966, 7.15], [3.005, 10.196, 0.179], [8.404, 2.955, 4.59], [0.92, 4.19, 10.266], [1.119, 1.507, 1.336]], "Hf": [[1.939, 10.681, 5.739], [8.778, 4.535, 1.486], [6.216, 2.427, 2.301]], "In": [[8.929, 8.067, 1.196], [6.715, 0.676, 5.991], [3.512, 2.416, 6.875], [4.511, 8.812, 4.858], [6.684, 4.162, 6.984], [9.446, 6.48, 8.722], [9.85, 10.777, 3.179], [4.176, 10.079, 8.186], [3.276, 6.976, 10.149], [1.225, 1.309, 8.944], [8.981, 1.225, 10.765], [6.349, 5.551, 9.909], [9.58, 1.722, 7.19], [9.57, 6.0, 4.571], [1.012, 8.508, 3.527], [7.625, 9.671, 9.172], [6.127, 9.807, 1.217], [3.614, 4.558, 4.212], [5.498, 1.87, 9.773], [6.798, 7.656, 6.831], [3.428, 1.176, 3.227]], "O": [[6.972, 4.362, 2.51], [10.566, 9.075, 2.03], [4.205, 8.834, 0.656], [7.425, 5.89, 7.966], [3.839, 10.822, 4.806], [5.333, 0.643, 2.038], [5.251, 1.272, 7.411], [7.972, 2.678, 1.057], [9.211, 9.421, 4.778], [6.081, 3.652, 8.935], [10.283, 6.145, 6.527], [6.432, 9.58, 5.386], [5.956, 9.107, 8.131], [7.636, 7.192, 4.791], [10.864, 4.751, 0.971], [7.189, 8.404, 0.03], [0.195, 0.232, 6.942], [9.806, 1.578, 4.55], [10.098, 2.02, 9.171], [5.7, 8.47, 2.956], [1.03, 10.614, 3.952], [2.218, 7.226, 1.169], [4.118, 0.327, 9.962], [8.369, 10.817, 7.265], [8.251, 5.431, 10.662], [9.41, 10.142, 10.12], [1.626, 2.503, 2.811], [7.557, 4.657, 5.074], [3.017, 7.997, 3.671], [0.012, 4.965, 8.877], [7.794, 2.491, 6.439], [4.958, 3.057, 0.637], [1.713, 4.51, 5.09], [2.593, 4.966, 10.358], [7.124, 1.71, 4.014], [5.007, 7.053, 6.018], [0.82, 8.725, 5.772], [2.272, 6.289, 7.292], [4.842, 6.036, 0.628], [4.753, 6.295, 8.801], [7.977, 9.778, 2.431], [9.719, 4.021, 3.585], [2.171, 1.862, 5.307], [10.497, 3.359, 6.238], [3.173, 9.132, 6.536], [8.599, 8.232, 7.74], [1.958, 3.286, 7.969], [0.203, 8.553, 8.209], [2.8, 4.914, 2.289], [2.652, 0.597, 7.632], [10.231, 1.179, 1.548], [4.98, 5.978, 3.522], [10.22, 7.491, 10.484], [8.498, 6.378, 2.509], [6.982, 0.508, 10.349], [4.519, 4.288, 6.336], [0.382, 6.52, 3.405], [1.497, 2.479, 10.688], [4.6, 2.887, 3.516], [1.3, 10.461, 10.287], [2.777, 8.58, 9.029], [2.477, 0.286, 1.633]], "Sn": [[9.906, 9.412, 6.672], [4.14, 7.316, 2.154], [0.554, 2.87, 4.446], [0.868, 4.769, 7.019]]}}, "structure_relaxed_by_dft": {"cubic_cell_side_angstrom": 10.854, "positions_angstrom": {"Ga": [[3.768, 4.391, 0.811], [0.073, 9.102, 10.017], [6.81, 5.794, 3.679], [1.799, 8.103, 7.383], [7.481, 8.904, 3.977], [1.186, 5.821, 1.894], [4.072, 5.962, 7.135], [3.003, 10.148, 0.163], [8.394, 2.964, 4.586], [0.92, 4.152, 10.23], [1.137, 1.462, 1.33]], "Hf": [[1.926, 10.668, 5.727], [8.776, 4.518, 1.475], [6.212, 2.419, 2.29]], "In": [[8.909, 8.049, 1.188], [6.693, 0.681, 5.974], [3.502, 2.417, 6.868], [4.503, 8.813, 4.853], [6.676, 4.159, 6.985], [9.408, 6.454, 8.741], [9.824, 10.766, 3.168], [4.178, 10.07, 8.169], [3.259, 6.958, 10.128], [1.215, 1.291, 8.924], [8.959, 1.213, 10.753], [6.34, 5.572, 9.904], [9.563, 1.727, 7.172], [9.56, 6.006, 4.572], [1.024, 8.512, 3.481], [7.614, 9.644, 9.15], [6.119, 9.792, 1.182], [3.618, 4.553, 4.216], [5.492, 1.869, 9.749], [6.794, 7.642, 6.806], [3.448, 1.161, 3.212]], "O": [[6.971, 4.336, 2.516], [10.555, 9.077, 1.993], [4.219, 8.798, 0.649], [7.406, 5.889, 7.959], [3.859, 10.836, 4.833], [5.329, 0.624, 2.051], [5.248, 1.28, 7.415], [7.951, 2.675, 1.034], [9.183, 9.423, 4.766], [6.087, 3.658, 8.942], [10.263, 6.151, 6.527], [6.424, 9.565, 5.383], [5.942, 9.078, 8.114], [7.637, 7.19, 4.784], [10.843, 4.71, 0.964], [7.168, 8.348, 0.006], [0.197, 0.244, 6.93], [9.798, 1.579, 4.543], [10.073, 2.018, 9.161], [5.709, 8.459, 2.948], [1.032, 10.61, 3.931], [2.206, 7.232, 1.164], [4.12, 0.324, 9.952], [8.353, 10.801, 7.254], [8.255, 5.427, 10.629], [9.382, 10.107, 10.137], [1.651, 2.493, 2.792], [7.55, 4.662, 5.081], [3.022, 8.008, 3.65], [10.854, 4.953, 8.862], [7.772, 2.487, 6.435], [4.935, 3.02, 0.652], [1.71, 4.513, 5.087], [2.584, 4.956, 10.348], [7.126, 1.699, 3.998], [4.994, 7.044, 5.993], [0.808, 8.717, 5.754], [2.255, 6.281, 7.308], [4.84, 6.01, 0.636], [4.738, 6.293, 8.788], [7.966, 9.777, 2.399], [9.714, 4.026, 3.559], [2.146, 1.861, 5.311], [10.468, 3.367, 6.219], [3.159, 9.118, 6.526], [8.588, 8.213, 7.731], [1.945, 3.289, 7.966], [0.198, 8.573, 8.211], [2.791, 4.92, 2.303], [2.649, 0.597, 7.618], [10.215, 1.192, 1.551], [4.974, 5.969, 3.506], [10.224, 7.445, 10.483], [8.468, 6.362, 2.489], [6.957, 0.486, 10.342], [4.513, 4.278, 6.333], [0.367, 6.529, 3.387], [1.525, 2.449, 10.666], [4.607, 2.887, 3.522], [1.281, 10.464, 10.299], [2.761, 8.594, 9.049], [2.488, 0.23, 1.648]], "Sn": [[9.884, 9.398, 6.661], [4.146, 7.302, 2.147], [0.558, 2.873, 4.417], [0.853, 4.767, 7.006]]}}, "run_times": ["melt and quench on the learned potential PET-MAD-S 1.6 (with VASP's single points, to correct its pressure), 6 runs (101 to 104 atoms): 2,543 to 4,222 s each on 16 vCPUs (AMD EPYC, Intel Xeon).", "r²SCAN+rVV10 relaxation in VASP, 6 runs (101 to 104 atoms): 2,226 to 7,147 s each on 16 vCPUs (AMD EPYC, Intel Xeon).", "r²SCAN response to a field in VASP, 4 runs (101 to 104 atoms): 1,252 to 3,504 s each on 16 vCPUs (AMD EPYC, Intel Xeon).", "r²SCAN+rVV10 force constants in VASP, 4 runs (101 to 104 atoms): 1,626 to 2,377 s each on 16 vCPUs (AMD EPYC).", "r²SCAN+rVV10 elastic constants in VASP, 6 runs (101 to 104 atoms): 2,444 to 4,067 s each on 16 vCPUs (AMD EPYC).", "HSE06 levels in VASP, 4 runs (101 to 104 atoms): 204 to 368 s each on 16 vCPUs (AMD EPYC, Intel Xeon).", "r²SCAN optical spectrum in VASP, 4 runs (101 to 104 atoms): 1,419 to 2,323 s each on 16 vCPUs (AMD EPYC, Intel Xeon)."]}